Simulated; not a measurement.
{"formula": "Sr2GaAsN", "space_group": "P2_1/m", "property": "orbital make-up of the electronic states", "method": {"name": "r²SCAN, with Löwdin's projections of the states", "program": "our DFT code", "known_error": "In our tests on 61 crystals, our DFT code and VASP agreed within 0.05 eV on a centre and 1 point on a share nine times in ten, but another choice of orbitals often changes a share by 10 to 60% of itself, and typically moves a centre by 0.1 eV, or by 0.3 for an early metal's d and 0.7 for a metal's p."}, "notes": ["Our DFT code projects the states on free atoms' orbitals, made orthogonal by Löwdin's method, and our own script averages over energy, so counts and shares are approximate.", "A shell's centre is the mean energy of the middle 80% of its filled states, over all its element's atoms, and its marks are the means around their 10% and 90% points. Its count includes its share of the bonds, so a formally empty shell has one too.", "Energies are from the Fermi level, and states are counted down to −12 eV, or −17 for Ga 4s and As 4s. A shell may have gaps between its marks, so its centre is a mean and needn't be a level. Weight in a distant band can pull a mark far out, and the centre too.", "Densities of states are of both spins, and are converged to about 5%, except beside narrow peaks and in dips. Those at the Fermi level are averaged over about 0.1 eV, so beside a steep edge they take in its tail.", "The rest of the states lies in shells that aren't named, such as most elements' outer s, or in no orbital, as between the atoms. Most metals' empty p shells aren't projected on, so their neighbours' counts and shares take in part of that weight.", "The empty d shell of Sr is projected on for the shares, and not for the counts.", "The d shell of Sr is wide enough to take in part of the neighbours' states, so its weight at the Fermi level can be too high."], "caution": "Some of these results are doubtful; see the notes after them.", "values": {"filled_shells": {"Ga 4s": {"electrons_per_atom": 1.1, "centre_eV": -7.36, "lower_mark_eV": -13.2, "upper_mark_eV": -3.3}, "Ga 4p": {"electrons_per_atom": 2.0, "centre_eV": -3.9, "lower_mark_eV": -11.1, "upper_mark_eV": -0.4}, "As 4s": {"electrons_per_atom": 1.6, "centre_eV": -11.27, "lower_mark_eV": -12.0, "upper_mark_eV": -7.0}, "As 4p": {"electrons_per_atom": 4.2, "centre_eV": -3.11, "lower_mark_eV": -5.7, "upper_mark_eV": -1.9}, "N 2p": {"electrons_per_atom": 4.6, "centre_eV": -2.97, "lower_mark_eV": -4.8, "upper_mark_eV": -2.1}}, "states_at_the_fermi_level_per_eV_per_atom": 0.25, "mean_states_per_eV_per_atom_in_ranges_from_the_fermi_level": {"−1.5 to 0 eV": 0.14, "−0.3 to 0 eV": 0.28, "0 to 0.3 eV": 0.3, "0 to 1.5 eV": 0.27}, "shares_at_the_fermi_level_percent": {"Sr 4d": 35, "Ga 4p": 24, "As 4p": 14, "N 2p": 11, "Ga 4s": 6, "As 4s": 1, "the rest": 8}, "states_at_the_fermi_level_per_eV_per_atom_of_its_element": {"Sr 4d": 0.22, "Ga 4s": 0.08, "Ga 4p": 0.3, "As 4s": 0.015, "As 4p": 0.17, "N 2p": 0.14}}, "structure": {"cell": {"a": 6.764, "b": 3.964, "c": 9.1, "beta": 108.02}, "sites": [["Sr", "2e", 0.2011, 0.25, 0.4649], ["Sr", "2e", 0.2013, 0.25, 0.8715], ["Ga", "2e", 0.5272, 0.25, 0.2849], ["As", "2e", 0.6915, 0.25, 0.8263], ["N", "2e", 0.8194, 0.25, 0.3269]], "relaxed_in": "r²SCAN", "starting_structure": "a calculated one from the Alexandria database"}, "ground_state": {"method": "r²SCAN", "program": "our DFT code", "energy_above_hull_meV_per_atom": 115, "magnetic_order": "ferromagnetic", "kind_of_order_is_decided_in_this_method": false}, "notes_on_the_results": {"notes": ["What a shell has below the lowest energy that is counted, as in the 2s bands of N, O and F, is left out, so its count can be short. That limit may run through a band here, so the marks and centres of Ga 4p may depend on it.", "Within 1.5 eV of the Fermi level the density of states, per eV and atom and averaged over about 0.1 eV, is highest (0.44) at the upper end of that range. Unaveraged, it is under 0.002, as in a gap or a very light band, from about −1.33 to −0.93 eV.", "The remaining notes are on the crystal's structure and ground state.", "The magnetic order is undecided, since no order with opposed spins was tried. DFT often gives a metal weak moments that the real one lacks, so this one's may not be real."]}, "run_times": {"this_property": ["Our DFT code, r²SCAN single point with density of states, 2 runs (10 atoms, 216 k-points, 1,360-point k-mesh for the density of states, spin-polarised): 2.1 to 2.4 min each on 16 vCPUs (Intel Xeon).", "Of these, the runs added for the analysis of the shells (methods run: r²SCAN) used 33 vCPU-minutes.", "Of these, the runs added for the analysis of the Fermi level (methods run: r²SCAN) used 39 vCPU-minutes.", "A calculation may also rest on runs that weren't added for it."]}}